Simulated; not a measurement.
{"formula": "Au", "space_group": "I4/mmm", "property": "orbital make-up of the electronic states", "method": {"name": "r²SCAN, with Löwdin's projections of the states", "program": "our DFT code", "known_error": "In our tests on 61 crystals, our DFT code and VASP agreed within 0.05 eV on a centre and 1 point on a share nine times in ten, but another choice of orbitals often changes a share by 10 to 60% of itself, and typically moves a centre by 0.1 eV, or by 0.3 for an early metal's d and 0.7 for a metal's p."}, "notes": ["Our DFT code projects the states on free atoms' orbitals, made orthogonal by Löwdin's method, and our own script averages over energy, so counts and shares are approximate.", "A shell's centre is the mean energy of the middle 80% of its filled states, over all its element's atoms, and its marks are the means around their 10% and 90% points. Its count includes its share of the bonds, so a formally empty shell has one too.", "Energies are from the Fermi level, and states are counted down to −12 eV. A shell may have gaps between its marks, so its centre is a mean and needn't be a level. Weight in a distant band can pull a mark far out, and the centre too.", "Densities of states are of both spins, and are converged to about 5%, except beside narrow peaks and in dips. Those at the Fermi level are averaged over about 0.1 eV, so beside a steep edge they take in its tail.", "These states are calculated without spin–orbit coupling, which would split Au 5d."], "caution": "Some of these results are doubtful; see the notes after them.", "structure": {"cell": {"a": 3.505, "c": 2.885}, "sites": [["Au", "2a", 0, 0, 0]], "relaxed_in": "r²SCAN", "starting_structure": "a calculated one from the Open Quantum Materials Database"}, "values": {"filled_shells": {"Au 5d": {"electrons_per_atom": 9.8, "centre_eV": -4.28, "lower_mark_eV": -6.3, "upper_mark_eV": -2.3}}, "states_at_the_fermi_level_per_eV_per_atom": 0.27, "mean_states_per_eV_per_atom_in_ranges_from_the_fermi_level": {"−1.5 to 0 eV": 0.26, "−0.3 to 0 eV": 0.26, "0 to 0.3 eV": 0.27, "0 to 1.5 eV": 0.27}, "shares_at_the_fermi_level_percent": {"Au 5d": 32, "the rest": 68}, "states_at_the_fermi_level_per_eV_per_atom_of_its_element": {"Au 5d": 0.085}}, "ground_state": {"method": "r²SCAN", "program": "our DFT code", "energy_above_hull_meV_per_atom": 9, "magnetic_order": "none"}, "notes_on_the_results": {"notes": ["Within 1.5 eV of the Fermi level the density of states, per eV and atom and averaged over about 0.1 eV, is highest (0.27) at +0.30 eV. Within 1.5 eV of the Fermi level it is lowest (0.25) at −1.35 eV.", "The rest of the states lies in shells that aren't named, such as most elements' outer s, or in no orbital, as between the atoms. At the Fermi level it is so large that the named shells are a poor description. Most metals' empty p shells aren't projected on, so their neighbours' counts and shares take in part of that weight.", "The remaining notes are on the crystal's structure and ground state.", "Another structure of this formula, one from the Materials Project in space group Fm-3m, lies 9 meV per atom below the crystal."]}, "run_times": {"this_property": ["Our DFT code, r²SCAN single point with density of states (1 atom, 16×16×16 k-mesh, 29×29×29 k-mesh for the density of states): 9 s on 4 vCPUs (AMD EPYC)."]}}